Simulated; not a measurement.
{"formula": "K2NpSnS4", "space_group": "P2/m", "property": "orbital make-up of the electronic states", "method": {"name": "r²SCAN+rVV10, with Löwdin's projections of the states", "program": "our DFT code", "known_error": "In our tests on 61 crystals, our DFT code and VASP agreed within 0.05 eV on a centre and 1 point on a share nine times in ten, but another choice of orbitals often changes a share by 10 to 60% of itself, and typically moves a centre by 0.1 eV, or by 0.3 for an early metal's d and 0.7 for a metal's p."}, "notes": ["Our DFT code projects the states on free atoms' orbitals, made orthogonal by Löwdin's method, and our own script averages over energy, so counts and shares are approximate.", "A shell's centre is the mean energy of the middle 80% of its filled states, over all its element's atoms, and its marks are the means around their 10% and 90% points. Its count includes its share of the bonds, so a formally empty shell has one too.", "Energies are from the valence-band top, and states are counted down to −12 eV, or −17 for K 3p, Np 6d, Sn 5s, Sn 5p and S 3p. A shell may have gaps between its marks, so its centre is a mean and needn't be a level. Weight in a distant band can pull a mark far out, and the centre too.", "In reality the 5f states of Np are much changed by spin–orbit coupling and by correlation, which are left out, so their figures are only a rough guide.", "The shares of the highest filled and the lowest empty state are means over any states that are degenerate with them. Those within 0.3 eV can differ, since a flatter band nearby can outweigh that state.", "The rest of the states lies in shells that aren't named, such as most elements' outer s, or in no orbital, as between the atoms. Most metals' empty p shells aren't projected on, so their neighbours' counts and shares take in part of that weight.", "The d shell of Np is wide enough to take in part of the neighbours' states, so its weight in the filled states can be too high.", "These states are calculated without spin–orbit coupling, which would split Sn 5p.", "The remaining notes are on the crystal's structure and ground state.", "A partly filled 5f shell has several states in r²SCAN, and a calculation can end in one that is up to 0.1 eV per atom above the lowest, with another gap and another ranking of the magnetic orders.", "The ground state's moments on neptunium are the spins alone, without the orbital moments that spin–orbit coupling brings. The real moments on neptunium, and their order, may be quite different, or they may vanish.", "r²SCAN puts the filled 5f levels of neptunium too high and the empty ones too low, so the real gap may be much wider than r²SCAN's.", "r²SCAN+rVV10 can choose the wrong magnetic order, or give one to a crystal that really has none."], "structure": {"cell": {"a": 7.258, "b": 4.107, "c": 7.493, "beta": 107.78}, "sites": [["K", "1a", 0, 0, 0], ["K", "1e", 0.5, 0.5, 0], ["Np", "1f", 0, 0.5, 0.5], ["Sn", "1g", 0.5, 0, 0.5], ["S", "2m", 0.2217, 0, 0.7033], ["S", "2n", 0.2433, 0.5, 0.2955]], "relaxed_in": "r²SCAN+rVV10", "starting_structure": "a calculated one from the Alexandria database"}, "values": {"filled_shells": {"K 3p": {"electrons_per_atom": 6.0, "centre_eV": -14.05, "lower_mark_eV": -14.4, "upper_mark_eV": -13.5}, "Np 6d": {"electrons_per_atom": 2.3, "centre_eV": null, "lower_mark_eV": null, "upper_mark_eV": -1.5}, "Np 5f": {"electrons_per_atom": 3.9, "centre_eV": -1.33, "lower_mark_eV": -2.5, "upper_mark_eV": -0.7}, "Sn 5s": {"electrons_per_atom": 1.9, "centre_eV": -5.11, "lower_mark_eV": -8.5, "upper_mark_eV": -0.3}, "Sn 5p": {"electrons_per_atom": 1.6, "centre_eV": null, "lower_mark_eV": null, "upper_mark_eV": -2.5}, "S 3p": {"electrons_per_atom": 4.7, "centre_eV": -2.74, "lower_mark_eV": -4.2, "upper_mark_eV": -1.6}}, "shares_within_0.3_eV_of_the_valence_band_top_percent": {"S 3p": 45, "Sn 5s": 24, "Np 5f": 22, "Np 6d": 5, "Sn 5p": 1, "the rest": 4}, "shares_within_0.3_eV_of_the_conduction_band_bottom_percent": {"Np 5f": 79, "S 3p": 13, "Np 6d": 2, "Sn 5s": 1, "Sn 5p": 1, "the rest": 3}, "shares_of_the_highest_filled_state_percent": {"S 3p": 47, "Np 5f": 24, "Sn 5s": 23, "the rest": 5}, "shares_of_the_lowest_empty_state_percent": {"Np 5f": 79, "S 3p": 11, "Np 6d": 5, "Sn 5s": 2, "Sn 5p": 1, "the rest": 2}}, "ground_state": {"method": "r²SCAN+rVV10", "program": "our DFT code", "energy_above_hull_meV_per_atom": 13, "magnetic_order": "antiferromagnetic"}, "notes_on_the_results": {"notes": ["Part of Np 6d lies far down, among the s bands, which pull its lower mark down to −12.6 eV, and can pull its centre too, which comes out at −4.81 eV, so neither is given as a value.", "Part of Sn 5p lies far down, among the s bands, which pull its lower mark down to −12.4 eV, and can pull its centre too, which comes out at −4.58 eV, so neither is given as a value.", "The highest energy at which K 3p holds most of the states is −13.65 eV, and the next band begins 0.25 eV above that."]}, "run_times": {"this_property": ["Our DFT code, r²SCAN+rVV10 single point with density of states (16 atoms, 84 k-points, 490-point k-mesh for the density of states, spin-polarised): 3.3 min on 16 vCPUs (Intel Xeon)."]}}